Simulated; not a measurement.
{"material": "amorphous SiO₂/largely crystalline HfO₂ with an oxide layer of Rb", "family": "dipole layers between amorphous silica and largely crystalline hafnia", "design": {"dopant": "Rb", "codopant": null, "share": 50}, "added_cations_1e14_per_cm2": {"Rb": 7.26}, "method": "Learned potentials made this structure. NEP89 quenched the two films, and PET-MAD relaxed them, and then, with every mass set to 25 u, melted the middle of the stack at 5000 K, held it at 3200 K for 4.5 ps, cooled it to 1400 K in 9 ps and then to 100 K, and relaxed it. r²SCAN at 500 eV (PAW, Γ point, dipole correction) then relaxed it for up to 12 steps, towards 0.12 eV/Å. Atoms tagged 0 stayed where the potentials put them, and those tagged 2 moved as one body. The undoped stacks' and crystalline oxides' values were calculated beforehand in the DFT code, with the same PAW files. A threshold shift is the vacuum step of a blank, which is the same stack with a layer of HfO₂, less this stack's.", "check_against_measurements": "This method missed its check: for six elements, differences between mean shifts were 0.32 V off, where 0.25 was allowed and predicting no change gives 0.44. That supports a large change's direction, and not its size. The other quantities are unchecked. No measured shift was compared for Rb.", "limits": "There is no silicon channel, gate metal or fixed charge, and the layer was put at the interface by hand. The potentials have no explicit long-range electrostatics. PET-MAD's energies favour large dipoles more than r²SCAN's do, so it probably exaggerates differences between layers. The slab's free faces can set its gap. The melt's height is fixed by an assumed volume for each oxide, which the added thickness mostly repeats.", "note": "This is one small glass. Its step scatters from glass to glass by 0.6 to 1.2 V, depending on the layer, so only the mean of many is a prediction. A state's shares are as the DFT code divides it among the atoms, and another division would give other shares.", "zero_of_the_shifts": "The blank only adds HfO₂ to HfO₂, which should shift nothing, yet its vacuum step lies 0.26 ± 0.05 V from that of the stack with no layer, for an unknown cause. So the zero of these shifts is unsure by about that much, and those from the blank were mostly more negative than the measured ones.", "threshold_shift_of_all_cells_V": {"mean": -2.166, "standard_error": 0.126, "cells": 112, "mean_from_the_stack_with_no_layer": -1.906}, "r2SCAN": {"vacuum_step_hafnia_less_silica_eV": 0.722, "slab_gap_eV": 3.345, "highest_filled_state_shares": {"O": 0.96, "Si": 0.0, "Hf": 0.04, "Rb": 0.0}, "lowest_empty_state_shares": {"O": 0.65, "Si": 0.29, "Hf": 0.0, "Rb": 0.05}, "threshold_shift_V": -2.424, "largest_force_left_eV_per_angstrom": 0.261, "dopants": {"Rb": {"effective_coordination_number": 5.47, "oxygen_bond_angstrom": 2.937, "share_of_its_oxygens_on_Si": 0.74, "share_of_its_oxygens_on_Hf": 0.45}}, "Si_O_Si_bridges": 43, "oxygens_on_one_Si": 11, "O_O_bonds": 0}, "structure_from_the_learned_potentials": {"cell_angstrom": [10.5, 10.5, 29.0], "elements": "O O O O O Si Si Si Si O Si Si O O O O O O O O Si Si O O Si Si O O O O Si O O Si Si O O Si O O Si Si Si Si O Si O O O O O O Si Si O O O Si O O O O O Si O O O O O Si O O Hf O Hf Hf Hf Hf O O O O O O O O O O O Hf O O O O O O O O O O O O O O Hf Hf Hf O O O O O Hf Hf Hf O O O O O Hf Hf Hf Hf Hf Hf O Hf O Hf Hf O O O O O Hf Hf O O Hf O O O O O Rb Rb Rb O Rb Rb Rb O Rb Rb", "tags": "011010011110010011100101011000111100001111111011100001110000000000111001221111211121211221222121121212211212212121211212122122221122111121222112111111111111", "positions_angstrom": [[1.5, 6.109, 8.518], [0.773, 10.158, 11.574], [5.164, 2.501, 13.219], [9.453, 1.032, 5.192], [0.549, 6.661, 12.441], [4.208, 8.184, 6.197], [9.647, 2.476, 5.986], [9.724, 6.456, 11.654], [2.838, 8.442, 16.706], [4.074, 9.649, 10.659], [7.198, 4.348, 9.576], [3.072, 6.487, 8.385], [7.533, 4.379, 7.888], [8.95, 5.07, 12.132], [8.498, 3.562, 5.573], [2.8, 2.696, 7.511], [1.84, 1.042, 9.587], [7.398, 2.813, 12.267], [5.772, 7.851, 11.355], [9.347, 2.106, 7.55], [7.524, 4.675, 6.302], [8.81, 3.474, 11.734], [7.769, 8.031, 7.63], [4.085, 6.351, 14.048], [6.704, 9.218, 7.66], [0.311, 7.276, 8.863], [8.444, 7.533, 11.744], [3.265, 4.152, 5.426], [8.193, 6.123, 5.917], [9.105, 8.671, 5.39], [0.706, 10.304, 10.027], [6.197, 0.864, 10.979], [9.659, 0.44, 9.59], [5.054, 3.231, 14.724], [9.963, 10.041, 5.703], [0.976, 9.902, 5.184], [5.645, 8.907, 6.475], [2.952, 1.328, 8.375], [4.117, 1.963, 11.054], [10.075, 2.658, 12.173], [6.979, 6.8, 11.679], [4.844, 8.293, 10.122], [5.847, 2.438, 11.626], [5.589, 6.12, 14.464], [9.978, 6.474, 9.989], [2.338, 2.895, 5.954], [5.999, 4.548, 14.66], [3.817, 7.014, 9.795], [6.978, 5.803, 10.337], [3.351, 7.867, 7.55], [0.69, 3.065, 5.822], [9.98, 10.101, 7.325], [4.397, 5.188, 6.065], [4.7, 0.642, 10.308], [5.842, 8.905, 9.002], [5.655, 2.465, 16.02], [5.934, 4.643, 5.862], [2.359, 10.478, 5.799], [3.961, 5.355, 7.633], [3.424, 9.337, 5.377], [2.252, 0.192, 7.431], [2.692, 1.472, 5.204], [4.458, 0.77, 8.639], [8.807, 7.499, 6.523], [10.143, 7.243, 7.387], [4.354, 6.725, 5.45], [0.821, 8.763, 9.302], [8.555, 3.61, 10.087], [5.96, 3.478, 10.233], [9.003, 0.622, 8.107], [7.481, 0.161, 7.677], [2.79, 9.41, 15.477], [4.044, 4.95, 23.388], [5.194, 3.199, 23.812], [8.325, 8.421, 19.587], [5.594, 3.034, 18.134], [2.65, 4.856, 16.347], [0.28, 10.258, 18.581], [10.444, 3.208, 23.816], [1.638, 10.151, 20.171], [4.187, 3.256, 19.68], [0.864, 3.753, 16.331], [2.752, 3.206, 23.763], [9.248, 6.615, 19.397], [5.515, 4.95, 21.999], [6.939, 1.332, 18.146], [2.517, 6.852, 16.399], [5.514, 8.452, 21.996], [10.441, 10.207, 23.811], [5.631, 10.182, 18.603], [7.999, 10.206, 23.762], [8.041, 8.456, 21.805], [5.516, 1.453, 21.994], [4.443, 1.299, 18.153], [2.75, 10.203, 23.759], [9.475, 8.912, 17.983], [1.767, 4.851, 18.247], [2.794, 1.458, 21.804], [1.733, 1.388, 18.192], [2.792, 8.457, 21.799], [9.727, 1.428, 18.052], [5.192, 10.202, 23.809], [5.189, 6.7, 23.811], [6.881, 3.146, 20.059], [5.708, 6.687, 17.932], [1.38, 10.208, 22.286], [3.067, 1.432, 19.692], [8.043, 4.954, 21.807], [10.44, 6.704, 23.812], [1.648, 3.124, 20.138], [7.998, 6.709, 23.762], [6.767, 8.446, 18.178], [6.633, 3.202, 22.287], [8.299, 1.544, 19.613], [1.383, 3.209, 22.288], [4.166, 10.041, 19.947], [6.791, 6.71, 20.119], [8.044, 1.458, 21.806], [6.888, 10.225, 20.154], [8.002, 3.206, 23.764], [3.049, 5.002, 19.712], [4.042, 8.451, 23.385], [9.293, 8.455, 23.39], [8.067, 5.071, 19.711], [6.629, 6.702, 22.287], [9.296, 4.954, 23.391], [2.748, 6.707, 23.755], [4.048, 1.452, 23.387], [1.802, 6.733, 20.229], [0.594, 3.075, 18.261], [6.631, 10.203, 22.286], [0.264, 8.457, 22.0], [5.962, 6.856, 15.899], [6.854, 4.948, 18.049], [1.792, 8.79, 17.976], [4.31, 4.72, 17.515], [9.296, 1.457, 23.391], [2.922, 8.354, 19.693], [0.266, 1.461, 22.0], [2.793, 4.952, 21.802], [1.378, 6.706, 22.284], [4.271, 8.583, 17.612], [3.474, 3.605, 14.939], [0.264, 4.956, 21.998], [9.408, 10.292, 20.067], [6.65, 6.466, 13.226], [2.806, 4.93, 12.22], [2.412, 8.409, 12.965], [1.904, 1.545, 13.289], [9.377, 3.522, 19.313], [5.42, 9.737, 14.938], [8.641, 10.462, 12.18], [0.59, 3.574, 9.386], [4.191, 6.684, 19.354], [8.518, 3.253, 15.231], [10.159, 6.729, 16.771]]}, "structure_after_r2SCAN": {"cell_angstrom": [10.5, 10.5, 29.0], "elements": "O O O O O Si Si Si Si O Si Si O O O O O O O O Si Si O O Si Si O O O O Si O O Si Si O O Si O O Si Si Si Si O Si O O O O O O Si Si O O O Si O O O O O Si O O O O O Si O O Hf O Hf Hf Hf Hf O O O O O O O O O O O Hf O O O O O O O O O O O O O O Hf Hf Hf O O O O O Hf Hf Hf O O O O O Hf Hf Hf Hf Hf Hf O Hf O Hf Hf O O O O O Hf Hf O O Hf O O O O O Rb Rb Rb O Rb Rb Rb O Rb Rb", "tags": "011010011110010011100101011000111100001111111011100001110000000000111001221111211121211221222121121212211212212121211212122122221122111121222112111111111111", "positions_angstrom": [[1.5, 6.109, 8.518], [0.806, 10.088, 11.58], [5.54, 1.925, 13.055], [9.453, 1.032, 5.192], [0.344, 6.661, 12.698], [4.208, 8.184, 6.197], [9.647, 2.476, 5.986], [9.651, 6.431, 11.733], [3.077, 8.096, 16.153], [4.042, 9.64, 10.618], [7.264, 4.328, 9.526], [3.072, 6.487, 8.385], [7.533, 4.379, 7.888], [8.911, 4.994, 12.078], [8.498, 3.562, 5.573], [2.8, 2.696, 7.511], [1.846, 1.054, 9.584], [7.637, 2.596, 12.069], [5.789, 7.898, 11.29], [9.347, 2.106, 7.55], [7.524, 4.675, 6.302], [8.959, 3.425, 11.593], [7.769, 8.031, 7.63], [3.94, 5.436, 13.952], [6.704, 9.218, 7.66], [0.321, 7.295, 8.879], [8.32, 7.44, 11.788], [3.265, 4.152, 5.426], [8.193, 6.123, 5.917], [9.105, 8.671, 5.39], [0.73, 10.314, 10.043], [6.304, 0.728, 10.733], [9.676, 0.433, 9.586], [5.323, 2.714, 14.47], [9.963, 10.041, 5.703], [0.976, 9.902, 5.184], [5.645, 8.907, 6.475], [2.952, 1.328, 8.375], [4.25, 1.951, 10.992], [10.313, 2.724, 11.938], [6.886, 6.711, 11.498], [4.824, 8.307, 10.082], [6.065, 2.251, 11.482], [5.526, 5.584, 14.172], [10.045, 6.547, 10.085], [2.338, 2.895, 5.954], [6.165, 4.102, 14.344], [3.819, 7.014, 9.78], [6.978, 5.834, 10.111], [3.351, 7.867, 7.55], [0.69, 3.065, 5.822], [9.98, 10.101, 7.325], [4.397, 5.188, 6.065], [4.731, 0.602, 10.267], [5.817, 8.898, 8.964], [6.072, 2.017, 15.691], [5.934, 4.643, 5.862], [2.359, 10.478, 5.799], [3.961, 5.355, 7.633], [3.424, 9.337, 5.377], [2.252, 0.192, 7.431], [2.692, 1.472, 5.204], [4.458, 0.77, 8.639], [8.807, 7.499, 6.523], [10.143, 7.243, 7.387], [4.354, 6.725, 5.45], [0.854, 8.783, 9.266], [8.676, 3.671, 9.971], [6.111, 3.407, 10.207], [9.003, 0.622, 8.107], [7.481, 0.161, 7.677], [3.168, 9.058, 14.908], [4.306, 4.576, 22.754], [5.456, 2.825, 23.179], [8.573, 8.081, 18.914], [5.869, 2.674, 17.71], [2.928, 4.541, 15.758], [0.502, 9.924, 17.934], [10.706, 2.834, 23.183], [1.87, 9.82, 19.533], [4.408, 2.881, 19.144], [1.124, 3.413, 15.655], [3.014, 2.832, 23.13], [9.492, 6.276, 18.693], [5.777, 4.576, 21.365], [7.188, 0.935, 17.645], [2.652, 6.553, 15.905], [5.776, 8.078, 21.362], [10.703, 9.833, 23.178], [5.856, 9.804, 18.058], [8.261, 9.832, 23.128], [8.303, 8.082, 21.171], [5.777, 1.079, 21.36], [4.687, 0.933, 17.605], [3.011, 9.829, 23.125], [9.684, 8.604, 17.289], [1.982, 4.496, 17.629], [3.055, 1.084, 21.17], [1.975, 1.043, 17.492], [3.054, 8.083, 21.166], [9.961, 1.086, 17.381], [5.453, 9.828, 23.175], [5.451, 6.326, 23.177], [7.148, 2.788, 19.461], [5.922, 6.296, 17.502], [1.642, 9.834, 21.652], [3.274, 1.051, 19.066], [8.304, 4.58, 21.173], [10.702, 6.33, 23.179], [1.867, 2.738, 19.487], [8.259, 6.335, 23.128], [6.986, 8.094, 17.544], [6.895, 2.828, 21.653], [8.584, 1.184, 19.013], [1.645, 2.835, 21.654], [4.398, 9.677, 19.387], [7.046, 6.338, 19.462], [8.306, 1.084, 21.172], [7.158, 9.798, 19.552], [8.263, 2.832, 23.13], [3.276, 4.651, 19.086], [4.304, 8.077, 22.751], [9.554, 8.081, 22.756], [8.376, 4.725, 19.083], [6.891, 6.328, 21.654], [9.557, 4.58, 22.757], [3.01, 6.333, 23.121], [4.309, 1.078, 22.754], [2.018, 6.375, 19.58], [0.854, 2.739, 17.62], [6.892, 9.829, 21.653], [0.526, 8.083, 21.366], [5.951, 6.509, 15.422], [7.114, 4.56, 17.46], [2.007, 8.54, 17.345], [4.536, 4.447, 17.057], [9.558, 1.083, 22.757], [3.125, 8.006, 19.084], [0.527, 1.087, 21.366], [3.055, 4.578, 21.168], [1.64, 6.332, 21.65], [4.451, 8.194, 17.127], [3.74, 2.912, 14.733], [0.525, 4.582, 21.364], [9.665, 9.927, 19.431], [6.306, 6.035, 12.806], [2.366, 3.88, 12.261], [2.59, 7.912, 12.56], [1.836, 0.871, 14.172], [9.625, 3.156, 18.663], [5.812, 9.427, 14.532], [8.704, 10.37, 12.203], [0.649, 3.585, 9.249], [4.44, 6.345, 18.896], [8.701, 3.025, 15.071], [10.321, 6.455, 15.888]]}, "run_times": ["melt and quench of 2 cells with the learned potential PET-MAD, 64 runs (156 atoms): 2,021 to 5,232 s each on 4 vCPUs (AMD EPYC, Intel Xeon).", "r²SCAN relaxation, 121 runs (156 atoms): 140 to 1,164 s each on 16 vCPUs (AMD EPYC, Intel Xeon).", "HSE06 single point, 4 runs (156 atoms): 389 to 1,005 s each on 16 vCPUs (AMD EPYC, Intel Xeon)."]}